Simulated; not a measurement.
{"formula": "SrCa2Fe6As6", "space_group": "C2/m", "property": "relaxed structure and formation energy", "method": {"name": "r²SCAN", "program": "dft", "known_error": "On magnetic metals in our tests, it missed measured formation enthalpies by 0.08 eV per atom and volumes by 2% on average. Its competing phases and elements may have used any of our builds. Put on one zero, their energies agreed within 0.13 meV per atom in nine of ten, but about one magnetic run in fifty ended in another state."}, "notes": ["A learned potential took the relaxation's first steps, and DFT finished it. No distortion of lower symmetry was looked for, except any that an order of spins or orbitals brings, so the crystal may be unstable against one.", "The hull is built from a list of measured and predicted phases of these elements, in the same method. Most of those were relaxed by a learned potential and then loosely by DFT, which in a few left the potential's cell as it was.", "In our tests the cohesive energies of 22 transition metals missed by 0.4 eV per atom on average, and a compound carries its elements' errors in proportion.", "The states at the Fermi level are averaged over about 0.1 eV.", "A label such as Fe1 counts that element's sites, in the structure's order.", "Our list of phases has no other structure of this formula, so none was compared.", "r²SCAN puts the magnetic metals Cr, Fe and Co too low in energy beside many of their compounds, so one that has been made can seem unstable, most of all where that element is among its competing phases. In our tests, the formation energies of CoSb, Co₂P, Zr₂Co, HfCo₂, FeGe, FeSi and Cr₃Si lay about 0.1 to 0.2 eV per atom above measured ones, but those of Pt's alloys with Cr or Fe (CrPt₃, FePt, FePt₃ and Fe₃Pt) lay about as far below.", "In square sheets of Fe in tetrahedra, r²SCAN gives moments that are too large, and often a gap. Real crystals with such sheets are mostly metals, with smaller moments or, as in FeSe and LiFeAs, no magnetic order.", "r²SCAN can give a metal moments that are too large, or that the real one lacks, and can choose the wrong order."], "structure": {"cell": {"a": 16.804, "b": 5.432, "c": 6.813, "beta": 113.11}, "sites": [["Sr", "2a", 0, 0, 0], ["Ca", "4i", 0.3317, 0, 0.664], ["Fe", "4h", 0, 0.2472, 0.5], ["Fe", "8j", 0.1671, 0.2486, 0.8346], ["As", "4i", 0.1228, 0, 0.5145], ["As", "4i", 0.2127, 0, 0.1575], ["As", "4i", 0.4545, 0, 0.1824]], "relaxed_in": "r²SCAN", "before_relaxation": {"source": "a calculated one from the Materials Project", "space_group": "C2/m", "cell": {"a": 15.623, "b": 5.653, "c": 6.06, "beta": 105.84}, "sites": [["Sr", "2a", 0, 0, 0], ["Ca", "4i", 0.3326, 0, 0.6644], ["Fe", "4h", 0, 0.25, 0.5], ["Fe", "8j", 0.1677, 0.2506, 0.8338], ["As", "4i", 0.1201, 0, 0.5234], ["As", "4i", 0.2135, 0, 0.1478], ["As", "4i", 0.452, 0, 0.189]]}}, "values": {"formation_energy_eV_per_atom": -0.599, "energy_above_hull_meV_per_atom": 8, "cohesive_energy_eV_per_atom": 4.01, "band_gap_eV": 0.0, "states_at_fermi_level_per_eV_per_atom": 0.1, "unenhanced_sommerfeld_coefficient_mJ_per_K2_per_mol_of_atoms": 0.24, "density_g_per_cm3": 5.53, "volume_Å3_per_atom": 19.07, "magnetic_order": "antiferromagnetic", "kind_of_order_is_decided_in_this_method": true, "net_moment_μB_per_formula_unit": 0.0, "dimensions_of_bonding": 3, "is_polar": false, "nearest_neighbours_Å": {"Fe–As": 2.42, "Ca–As": 3.18, "Sr–As": 3.2}, "neighbours": {"Sr": "8 As (4 at 3.20 and 4 at 3.30 Å) [SrAs₈ cube]", "Ca": "8 As at 3.18 to 3.32 Å [CaAs₈ cube]", "Fe1 and Fe2": "4 As at 2.42 to 2.43 Å and 4 Fe at 2.69 to 2.84 Å [FeAs₄ tetrahedron]", "As1 and As2": "4 Fe at 2.42 to 2.43 Å, 3 Ca at 3.18 to 3.25 Å and 1 Sr at 3.30 Å", "As3": "4 Fe at 2.42 Å, 2 Sr at 3.20 Å and 2 Ca at 3.32 Å"}, "shortest_distances_of_other_pairs_Å": {"Ca–Fe": 3.65, "Sr–Fe": 3.66, "Ca–Ca": 3.89, "Sr–Ca": 3.94}, "lowest_mixture_of_other_formulas": [{"formula": "CaFeAs2", "space_group": "P2_1/m", "share_of_atoms": 0.492, "formation_energy_eV_per_atom": -0.736, "structure_is_from": "our own calculations"}, {"formula": "SrFe2As2", "space_group": "I4/mmm", "share_of_atoms": 0.333, "formation_energy_eV_per_atom": -0.642, "structure_is_from": "the Materials Project"}, {"formula": "Fe14As", "space_group": "P-1", "share_of_atoms": 0.154, "formation_energy_eV_per_atom": -0.029, "structure_is_from": "our own calculations"}, {"formula": "CaAs", "space_group": "P-62m", "share_of_atoms": 0.021, "formation_energy_eV_per_atom": -1.288, "structure_is_from": "the Materials Project"}], "energy_above_that_mixture_meV_per_atom": 8}, "notes_on_the_results": {"notes": ["Through its 8 As, Sr shares faces with 4 Ca, edges with 2 Sr, 2 Ca and 8 Fe, and corners with 16 Fe. Through its 8 As, Ca shares faces with 2 Sr and 2 Ca, edges with 1 Sr, 3 Ca and 8 Fe, and corners with 16 Fe. Through its 4 As, Fe1 shares edges with 2 Sr, 2 Ca and 4 Fe, and corners with 2 Sr, 6 Ca and 4 Fe (Fe–As–Fe 107 to 109°). Through its 4 As, Fe2 shares edges with 1 Sr, 3 Ca and 4 Fe, and corners with 3 Sr, 5 Ca and 4 Fe (Fe–As–Fe 107 to 109°).", "The formation energy is relative to fcc Sr (ferromagnetic in r²SCAN, unlike the real metal; the moments lower that metal by about 8 meV per Sr atom), fcc Ca, ferromagnetic bcc Fe and black As (not its usual form)."]}, "run_times": {"relaxation_and_ground_state": ["The learned potential PET-OMat, first guess at the structure, which DFT may not use (15 atoms): 14 s on 4 vCPUs (Intel Xeon).", "r²SCAN single point, 31 runs: from 25 s (15 atoms, 36 k-points, spin-polarised) to 4.6 min (15 atoms, 160 k-points, spin-polarised, light settings) on 4 vCPUs, summing to 51 min.", "r²SCAN single point, 7 runs (spin-polarised): from 18 s (30 atoms, 108 k-points, light settings) to 2.4 min (30 atoms, 180 k-points) on 16 vCPUs, summing to 6.2 min.", "r²SCAN single point, 2 runs (15 atoms, 200 k-points, spin-polarised, light settings): 4 s each on one H100 GPU.", "r²SCAN relaxation, 3 runs (spin-polarised): from 45 s (15 atoms, 147 k-points, 5 steps) to 69 s (15 atoms, 160 k-points, 12 steps) on 16 vCPUs (AMD EPYC), summing to 2.8 min.", "r²SCAN relaxation, 3 runs (spin-polarised): from 6 s (15 atoms, 144 k-points, 7 steps) to 6 s (30 atoms, 80 k-points, 6 steps) on one H100 GPU, summing to 19 s.", "r²SCAN relaxation, 3 runs (15 atoms): from 56 s (160 k-points, 4 steps) to 6.5 min (144 k-points, spin-polarised, 6 steps) on 4 vCPUs (Intel Xeon), summing to 8.5 min.", "r²SCAN single point with band energies (30 atoms, 160 k-points, bands at 146 k-points, spin-polarised): 8 s on one H100 GPU.", "Together these used 6.4 vCPU-hours and 34 s of an H100."]}}